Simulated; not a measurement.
{"formula": "Ba2ZnBi2", "space_group": "Ibam", "property": "point defect", "of": {"defect": "interstitial H"}, "method": {"name": "DD-RSH-CAM supercell at one k-point, with the atoms held where r²SCAN+rVV10 left them after a search in PBEsol, and corrected for its size", "program": "VASP 6.6.1, with our DFT code for the band gap and the permittivities, and pydefect 0.10.1 for the correction", "known_error": "Hydrogen's levels were 0.13 eV from measured ones on average in eight semiconductors."}, "notes": ["Charges from +1 to −1 were calculated, in a supercell of 50 atoms whose images lie 13.4 Å apart. There, at one mean-value k-point, away from Γ, VASP relaxed ten defect structures with PBEsol, and then, with r²SCAN+rVV10, the best at each charge that the defect held. A relaxation stops, often at its first step in the second functional, once it is predicted to gain under 4 meV more in the first or 8 meV in the second, and that gain is counted. One that runs out of steps may have up to 50 meV left. The size correction (after Kumagai and Oba) uses a static permittivity of 17 to 26 by axis.", "VASP then ran DD-RSH-CAM on two of the defect's structures and on the perfect cell, with the atoms held. Those are the states that were stable in r²SCAN or might become so, and the hybrid hasn't tested any other charge. The valence-band top is the perfect cell's highest level, moved by r²SCAN's step from its k-point to the true top, and the gap of 0.6 eV is DD-RSH-CAM's by our DFT code. Spin–orbit coupling is left out, and may narrow that gap by up to about 1 eV. DD-RSH-CAM's share of exact exchange falls from 100% at short range to 8% at long range, which is the inverse of the crystal's electronic permittivity, and is half way between at 0.4 Å.", "Only its likeliest places were calculated, so a lower one may have been missed. Only the nearest neighbours are listed, so longer bonds may be left out.", "The remaining notes are on the crystal's structure and ground state.", "Without spin–orbit coupling, the gap in r²SCAN+rVV10 of a compound of Pb, Bi or Po can be far wider than the real one, as it is in PbTe and Bi₂Te₃.", "With spin–orbit coupling a gap in r²SCAN+rVV10 is usually too narrow, so it needn't be nearer the real one than the gap without."], "values": {"host_band_gap_eV": 0.58, "stable_charges": [1, -1], "transition_levels": [{"charges": "+1/-1", "above_valence_band_eV": 0.12, "below_conduction_band_eV": 0.46}]}, "structure": {"cell": {"a": 7.299, "b": 14.372, "c": 7.096}, "sites": [["Ba", "8j", 0.207, 0.3647, 0], ["Zn", "4a", 0, 0, 0.25], ["Bi", "8j", 0.2088, 0.1129, 0]], "relaxed_in": "r²SCAN+rVV10", "starting_structure": "a measured one from the Crystallography Open Database"}, "ground_state": {"method": "r²SCAN+rVV10", "program": "our DFT code", "energy_above_hull_meV_per_atom": 0, "magnetic_order": "none"}, "notes_on_the_results": {"notes": ["As the Fermi level rises through the gap, the defect's charge goes from +1 to −1. (+1/−1) lies 0.12 eV above the valence-band top and 0.46 eV below the conduction-band bottom. It takes more than one electron at once (negative U), and there the charge 0 lies 0.11 eV higher by a hydrogen-like estimate.", "Counting from the valence-band top, the study from r²SCAN+rVV10's energies, in HSE06's gap of 0.6 eV, has (+1/−1) at 0.03 eV. That puts (+1/−1) 0.52 eV below HSE06's conduction-band bottom.", "At a charge of +1, it has 1 Bi at 1.87 Å. At a charge of −1, it has 4 Ba at 2.73 Å.", "The remaining notes are on the crystal's structure and ground state.", "Spin–orbit coupling takes the ground state's density of states at the Fermi level from 0.00 to 0.07 per eV per atom."]}, "run_times": {"this_property": ["Our DFT code, r²SCAN DFPT permittivity and Born charges with their ground state (10 atoms, 120 k-points, 8×8×8 k-mesh for the density and further k-points of its own for the field's response): 2.9 min on 16 vCPUs (AMD EPYC).", "Our DFT code, RPA@r²SCAN dielectric matrix at one q-point with its ground state (10 atoms, 4 k-points, 1,553 empty bands, 150 eV screening cutoff): 1.9 min on 16 vCPUs (Intel Xeon).", "Our DFT code, DD-RSH-CAM single point (10 atoms, 48 k-points): 3.1 min on 16 vCPUs (Intel Xeon).", "Our DFT code, DD-RSH-CAM's screened stand-in single point with band energies (10 atoms, 48 k-points, bands at 2 k-points): 3.8 min on 16 vCPUs (Intel Xeon).", "Our DFT code, r²SCAN single point, 2 runs (10 atoms): 9 s (32 k-points) and 12 s (120 k-points) on 4 vCPUs (AMD EPYC).", "Our DFT code, r²SCAN single point with band energies (10 atoms, 72 k-points, bands at 80 k-points): 10 s on 16 vCPUs (AMD EPYC).", "Our DFT code, r²SCAN single point with band energies (10 atoms, 72 k-points, bands at 22 k-points): 17 s on 4 vCPUs (AMD EPYC).", "Our DFT code, HSE06 single point with band energies (10 atoms, 48 k-points, bands at 2 k-points): 96 s on 16 vCPUs (Intel Xeon).", "Our DFT code, r²SCAN single point with band energies (10 atoms, 48 k-points, bands at 4 k-points): 13 s on 4 vCPUs (Intel Xeon Platinum 8488C).", "Our DFT code, r²SCAN DFPT Γ-point phonons, permittivity and Born charges with their ground state (10 atoms, 120 k-points, 7×7×7 k-mesh for the density and further k-points of its own for the field's response): 11 s on one H100 GPU.", "pydefect, finite-size charge corrections, 12 runs: 2 to 3 s each on 4 vCPUs, summing to 28 s.", "Its runs, timed or not, include those on the perfect crystal, and the semilocal search for the defect's structures."]}}